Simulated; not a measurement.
{"formula": "BaGeSiS4", "space_group": "P2_1/m", "property": "large polarons", "method": {"name": "r²SCAN+rVV10, by Fröhlich's model and Feynman's solution of it, from the band masses, the Born charges and the vibrations at Γ, with the response to a field in r²SCAN", "program": "dft", "known_error": "In our tests on six simple semiconductors and halides, the electrons' coupling lay within 20% of the value that follows from measurements in five (listed by Devreese, arXiv:cond-mat/0004497) and was half of it in CuCl (whose measured phonon we took from memory), and holes, edges of d or f bands and compounds of Pb, Bi or Po weren't tested."}, "notes": ["Masses are in electron masses, at the polar phonons' energy from each band edge, and α is the Fröhlich coupling. The model leaves out short-range forces, which can trap a carrier whatever its α.", "Here k is in the reciprocal vectors of the cell that is given.", "The remaining notes are on the crystal's structure and ground state.", "The gap in r²SCAN+rVV10 is typically 20 to 30% too narrow, by our tests."], "caution": "Some of these results are doubtful; see the notes after them.", "structure": {"cell": {"a": 7.403, "b": 6.544, "c": 7.725, "beta": 108.06}, "sites": [["Ba", "2e", 0.012, 0.25, 0.2469], ["Ge", "2e", 0.4877, 0.25, 0.2362], ["Si", "2e", 0.309, 0.25, 0.7721], ["S", "2e", 0.072, 0.25, 0.8646], ["S", "2e", 0.585, 0.25, 0.9694], ["S", "4f", 0.2856, 0.5049, 0.5933]], "relaxed_in": "r²SCAN+rVV10", "starting_structure": "a calculated one from the Alexandria database"}, "values": {"electron_frohlich_coupling": 2.27, "electron_polaron_binding_meV": 64, "electron_polaron_mass_m_e": 1.5, "hole_frohlich_coupling": null, "hole_polaron_binding_meV": null, "hole_polaron_mass_m_e": null, "mean_longitudinal_polar_phonon_meV": 27}, "ground_state": {"method": "r²SCAN+rVV10", "program": "dft", "energy_above_hull_meV_per_atom": 30, "magnetic_order": "none"}, "notes_on_the_results": {"notes": ["ε∞ is 5.02 and ε₀ is 10.1, and 1/ε∞ − 1/ε₀, as a mean over directions, is 0.0979. The longitudinal polar modes that screen most lie between 10 and 67 meV. One mean stands for them only roughly.", "Electrons, at a point near k = (0.28, 0, −0.28): the conductivity mass is 0.88, and α uses ⟨√m⟩² = 1.0. Summed over the polar modes, α is 2.27, and with a mean phonon of 27 meV the length √(ħ/2mω) is 11.7 Å. The polaron is bound by 64.1 meV, and its mass is 1.5. With the band's anisotropy, the coupling is taken to add to the polaron's mass as α = 2.77 would in a round band. By direction and band, the masses run from about 0.44 to 2.3 or more, so one mass stands for them only roughly.", "Holes, at Γ: the conductivity mass is 1.1, and α uses ⟨√m⟩² = 1.6. Summed over the polar modes, α is 2.82, and with a mean phonon of 27 meV the length √(ħ/2mω) is 9.4 Å. The polaron is bound by 80.2 meV, and its mass is 2.6. With the band's anisotropy, the coupling is taken to add to the polaron's mass as α = 3.75 would in a round band. By direction and band, the masses run from about 0.53 to 8.5 or more, so one mass stands for them only roughly. None of these numbers for the holes counts as a value, since in r²SCAN+rVV10 another valley at a point near k = (0.47, 0, −0.47), or a flat stretch of the band, lies within 0.05 eV of their edge, and the model leaves that out."]}, "run_times": {"this_property": ["r²SCAN+rVV10 finite-difference Γ-point phonons with their ground state (14 atoms, 40 k-points): 72 s on 16 vCPUs (AMD EPYC).", "r²SCAN DFPT permittivity and Born charges with their ground state (14 atoms, 40 k-points, further k-points of its own for the field's response): 30 s on 16 vCPUs (AMD EPYC).", "r²SCAN+rVV10 single point with band energies, 4 runs (14 atoms, 24 k-points): from 8 s (bands at 32 k-points) to 18 s (bands at 197 k-points) on 16 vCPUs (AMD EPYC), summing to 46 s.", "r²SCAN+rVV10 single point with band energies, 2 runs (14 atoms, 24 k-points): 7 s (bands at 1 k-point) and 11 s (bands at 17 k-points) on 4 vCPUs (AMD EPYC).", "Together these used 41 vCPU-minutes."]}}